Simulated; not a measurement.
{"formula": "CsSrFeF6", "space_group": "Imma", "property": "effective masses", "method": {"name": "r²SCAN+U without spin–orbit coupling or phonons, as the bare bands' conductivity masses, averaged over each edge's carriers at 300 K", "program": "The DFT code and BoltzTraP2 26.3.1"}, "notes": ["A carrier's mass is the harmonic mean over directions.", "The distance to the next band is the least at one k-point, among the states within 0.1 eV of the edge.", "The moments are held in their order, which a real crystal may have lost at 300 K. Another order, even of nearly the same energy, can halve or double a heavy mass.", "Values are capped at 50 mₑ. A heavier mass is only rough, and the interpolation's noise can make it far too light.", "These masses can depend strongly on the U, and with the same U two codes differed by a quarter in one of our tests. Real carriers in such a crystal may hop as small polarons, which are left out.", "Coordinates of k are in the reciprocal axes of the conventional cell.", "The remaining notes are on the crystal's structure and ground state.", "In our tests on five chlorides and bromides, the gap in r²SCAN with a U was up to 1.5 eV too narrow. We have tested no fluoride, whose gap may be several eV too narrow.", "r²SCAN+U can choose the wrong magnetic order, or give one to a crystal that really has none."], "caution": "Some of these results are doubtful; see the notes after them.", "structure": {"cell": {"a": 7.631, "b": 8.113, "c": 10.364}, "sites": [["Cs", "4e", 0, 0.25, 0.5992], ["Sr", "4a", 0, 0, 0], ["Fe", "4c", 0.25, 0.25, 0.25], ["F", "4e", 0, 0.25, 0.1993], ["F", "4e", 0, 0.25, 0.8857], ["F", "16j", 0.2256, 0.0828, 0.3796]], "relaxed_in": "r²SCAN+U (U = 2.5 eV on Fe)", "starting_structure": "a calculated one from the Alexandria database"}, "values": {"electron_mass_mₑ": "over 50", "electron_masses_by_direction_mₑ": {"along c": "over 50", "along a": "over 50", "along b": "over 50"}, "electron_density_of_states_mass_mₑ": 31, "effective_density_of_conduction_states_at_300_K_per_cm3": 4.3e+21, "conduction_bottom_at": "zone-boundary point k = (0.5, 0, 0.5)", "distance_to_the_next_conduction_band_of_its_spin_eV": 0.03, "hole_mass_mₑ": 24, "hole_masses_by_direction_mₑ": {"along c": 16, "along b": 25, "along a": 43}, "hole_density_of_states_mass_mₑ": 12, "effective_density_of_valence_states_at_300_K_per_cm3": 1e+21, "valence_top_at": "zone-boundary point k = (0.5, 0, 0.5)", "distance_to_the_next_valence_band_of_its_spin_eV": 0.72}, "ground_state": {"method": "r²SCAN+U", "program": "dft", "energy_above_hull_meV_per_atom": 29, "magnetic_order": "antiferromagnetic"}, "notes_on_the_results": {"notes": ["Electrons, whose edge lies at the zone-boundary point k = (0.5, 0, 0.5): 160 mₑ along c, 160 along a and 260 along b, with a harmonic mean of 180. Their density-of-states mass, with all bands and valleys, is 30.8 mₑ. At the edge's own wavevector, the next band of its spin lies 0.03 eV higher. Among the states within 0.1 eV of the edge, that vertical distance is no smaller."], "on_the_method": {"known_error": "We have no test on magnets or on bands as narrow as its electrons' and holes', whose masses depend strongly on the functional and the U, and whose real carriers often hop as small polarons."}}, "run_times": {"this_property": ["r²SCAN+U single point with band energies, 4 runs (18 atoms, 5×5×5 k-mesh, spin-polarised): from 30 s (bands at 51 k-points) to 51 s (bands at 320 k-points) on 16 vCPUs, summing to 2.5 min.", "BoltzTraP2, band interpolation and Boltzmann transport (18 atoms, 8 bands, 84 irreducible k-points): 4 s on 4 vCPUs (AMD EPYC).", "Together these used 40 vCPU-minutes."]}}